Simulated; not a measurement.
{"formula": "Ti2CuAl", "space_group": "P4/mmm", "property": "magnetic ground state among collinear orders", "method": {"name": "r²SCAN", "program": "dft", "known_error": "On metals with no moment on V to Ni or in an f shell in our tests, it told rightly whether a magnet has a net moment or is an antiferromagnet in 4 of 7, gave moments to 7 of 18 that have no magnetic order, and made weak magnets' moments several times too large. Its competing phases and elements may have used any of our builds. Put on one zero, their energies agreed within 0.13 meV per atom in nine of ten, but about one magnetic run in fifty ended in another state."}, "notes": ["The moments are spins alone, and a site's is that within a sphere whose radius is about 0.4 of its atom's shortest bond.", "The polarisation is averaged over about 0.1 eV.", "r²SCAN can give a metal moments that are too large, or that the real one lacks, and can choose the wrong order."], "caution": "Some of these results are doubtful; see the notes after them.", "structure": {"cell": {"a": 3.88, "c": 4.025}, "sites": [["Ti", "2e", 0, 0.5, 0.5], ["Cu", "1a", 0, 0, 0], ["Al", "1c", 0.5, 0.5, 0]], "relaxed_in": "r²SCAN", "starting_structure": "a calculated one from the Alexandria database"}, "values": {"magnetic_order": "ferromagnetic", "kind_of_order_is_decided_in_this_method": false, "net_moment_μB_per_formula_unit": 1.76, "magnetisation_T": 0.34, "site_moments_μB": {"Ti": 0.69, "Cu": 0.05}, "spin_polarisation_at_fermi_level_percent": 11, "list_of_orders": [{"order": "parallel spins", "energy_meV_per_magnetic_atom": 0}, {"order": "spins opposed in none of the Ti–Ti pairs at 2.74 Å, none at 3.88 Å and all at 4.03 Å", "energy_meV_per_magnetic_atom": 1.5}, {"order": "spins opposed in half of the Ti–Ti pairs at 2.74 Å, half at 3.88 Å and all at 4.03 Å", "energy_meV_per_magnetic_atom": 12.6}, {"order": "spins opposed in 1/4 of the Ti–Ti pairs at 2.74 Å, half at 3.88 Å and all at 4.03 Å", "energy_meV_per_magnetic_atom": 13.9}]}, "ground_state": {"method": "r²SCAN", "program": "dft", "energy_above_hull_meV_per_atom": 38}, "notes_on_the_results": {"notes": ["By their coarse meshes of k-points, the list's energies can be several meV off.", "The magnetic order is undecided, since the lowest states are too close to rank with confidence. One of them has opposed spins and no net moment, and the values are for another.", "No state is clearly lower than this one, of those found from 11 collinear starts. The list's distances and energies, per Ti, are from rougher runs with fewer k-points, on the structure relaxed from parallel spins. With the two compared states relaxed and with the full k-points, the best other state lies 0.3 meV per Ti lower. That is so slight that parallel spins are shown by convention. The list leaves out further states, from +16.3 up."]}}